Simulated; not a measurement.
{"formula": "AgInSe2", "space_group": "I-42d", "property": "Raman spectrum", "method": {"name": "harmonic modes at Γ, from force constants by displacements in r²SCAN+rVV10, and Born charges and Raman tensors by perturbation theory in r²SCAN, with Placzek's formula for a powder's areas at 532 nm and 300 K, off resonance", "program": "The DFT code, with our own scripts for the modes, their symmetries and their areas", "known_error": "In our tests on 40 insulators, half of 110 measured Raman lines were met within 1.4%, and nine in ten within 7%."}, "notes": ["Strongest means of largest area. Widths aren't calculated, and a narrow line may stand taller.", "Stability away from Γ wasn't calculated.", "The remaining notes are on the crystal's structure and ground state.", "r²SCAN+rVV10 puts Cu's and Ag's filled d levels too high, so such a compound's gap is typically 0.6 to 1.1 eV too narrow, and can close."], "caution": "Some of these results are doubtful; see the notes after them.", "values": {"lines_allowed_by_symmetry": 13, "strongest_line_cm-1": null, "strongest_line_percent_of_area": null, "strongest_line_efficiency_1e-9_per_cm_per_sr": null, "total_efficiency_1e-9_per_cm_per_sr": null, "lines": [{"frequency_cm-1": 18, "symmetry": "E", "area_percent_of_strongest": null, "kinetic_energy_and_motion": "Ag 64%, Se 29%"}, {"frequency_cm-1": 113, "symmetry": "E", "area_percent_of_strongest": null, "kinetic_energy_and_motion": "Ag 57%, In 28%; stretches Ag–Se"}, {"frequency_cm-1": 146, "symmetry": "B2", "area_percent_of_strongest": null, "kinetic_energy_and_motion": "Se 67%, Ag 25%; stretches Ag–Se"}, {"frequency_cm-1": 155, "symmetry": "E", "area_percent_of_strongest": null, "kinetic_energy_and_motion": "Se 69%, Ag 28%; stretches Ag–Se"}, {"frequency_cm-1": 167, "symmetry": "A1", "area_percent_of_strongest": null, "kinetic_energy_and_motion": "Se 100%"}, {"frequency_cm-1": 199, "symmetry": "E", "area_percent_of_strongest": null, "kinetic_energy_and_motion": "Se 52%, In 47%; stretches In–Se"}, {"frequency_cm-1": 210, "symmetry": "B2", "area_percent_of_strongest": null, "kinetic_energy_and_motion": "Se 70%, In 29%; stretches In–Se"}, {"frequency_cm-1": 212, "symmetry": "E", "area_percent_of_strongest": null, "kinetic_energy_and_motion": "Se 68%, In 32%; stretches In–Se"}], "other_lines_cm-1": [42, 51, 61, 128, 205], "optical_modes_by_where_symmetry_allows_them": {"Raman": "A1 + 3B1", "Raman and infrared": "3B2 + 6E", "neither Raman nor infrared": "2A2"}, "mean_electronic_permittivity": null}, "structure": {"cell": {"a": 6.124, "c": 11.774}, "sites": [["Ag", "4a", 0, 0, 0], ["In", "4b", 0, 0, 0.5], ["Se", "8d", 0.2556, 0.25, 0.125]], "relaxed_in": "r²SCAN+rVV10", "starting_structure": "a measured one from the Crystallography Open Database"}, "measured": ["The measured highest infrared-active phonon that isn't an LO mode is 219 cm⁻¹, the highest seen with light polarised across c, at room temperature, by far-infrared reflectivity, on a single crystal (Nikolic et al., Fizika, 1978).", "A measured frequency includes anharmonicity, which a harmonic one leaves out, and a mode that the measurement doesn't see can lie higher."], "ground_state": {"method": "r²SCAN+rVV10", "program": "dft", "energy_above_hull_meV_per_atom": 0, "magnetic_order": "none"}, "notes_on_the_results": {"notes": ["Of the 13 lines, 8 are described in full.", "In r²SCAN+rVV10 the least direct gap is only 0.36 eV, which is too small for us to rely on a response of third order.", "The program's own bound on the numerical error of the Raman tensors, in r²SCAN, stayed over a quarter of their largest entry on the meshes that were tried. That happens where the bands are light and the gap is narrow, and here the gap on the k-mesh is about 0.4 eV.", "The response to a field didn't converge with the k-points.", "The DFT code puts the error of ε∞ at 2.3. So the lines' areas, the permittivity and any longitudinal frequency are unsettled, and nothing that rests on them counts as a value.", "Its lines under 50 cm⁻¹ aren't counted among the strongest, in the shares or in the efficiencies. They lie close to the laser's own line, and their areas go nearly as the inverse square of an unsure frequency. As calculated, and in percent of the strongest line above 50 cm⁻¹, those areas are 8 at 18 and 10 at 42 cm⁻¹.", "By the unsettled areas, the line of largest area above 50 cm⁻¹, at 167 cm⁻¹ and of symmetry A1, has an efficiency of 14868 × 10⁻⁹ per cm and steradian, and 72% of the area of all the transverse lines above 50 cm⁻¹. Together, they have 20567 in the same unit.", "The Raman tensors hadn't settled with the k-points and the real-space grids. The DFT code bounds their error by 326% of the largest entry, and a strength goes as their square.", "With a least direct gap of only 0.36 eV in r²SCAN+rVV10, the Raman strengths are rough, and in our test a gap of 1.2 eV gave ZnO the wrong strongest line. They grow fast as a gap narrows, so any error in the gap shows in them, and a laser of 2.33 eV that is near the real gap, or above it, gives other strengths, by resonance.", "The lowest frequency is too near zero to tell whether the crystal would distort, since for such a vibration a real one under 20 cm⁻¹ can't be told from an imaginary one.", "Polar modes are given at their transverse frequencies, with only the Raman area that is scattered near those. Their longitudinal and oblique waves scatter at other frequencies, up to 228 cm⁻¹, and are left out of the lines, the total and the shares."]}, "run_times": {"this_property": ["r²SCAN+rVV10 finite-difference Γ-point phonons with their ground state, 2 runs (8 atoms): 2.4 min (200 k-points) and 4.8 min (800 k-points) on 16 vCPUs (AMD EPYC).", "r²SCAN DFPT permittivity and Born charges with their ground state (8 atoms, 200 k-points, 800-point k-mesh for the field's response in a reduced basis): 5.4 min on 16 vCPUs (Intel Xeon).", "r²SCAN DFPT permittivity and Born charges with their ground state (8 atoms, 800 k-points, 1,920-point k-mesh for the field's response in a reduced basis): 10 min on 32 vCPUs (Intel Xeon).", "r²SCAN DFPT Raman tensors and χ⁽²⁾ with their ground state, 2 runs (8 atoms): 30 min (5×5×5 k-mesh, 640-point k-mesh for the field's response in a reduced basis) and 46 min (4×4×4 k-mesh, 288-point k-mesh for the field's response in a reduced basis) on 16 vCPUs (AMD EPYC).", "r²SCAN single point (8 atoms, 200 k-points): 20 s on 4 vCPUs (Intel Xeon).", "Together these used 29 vCPU-hours."]}}